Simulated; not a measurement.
{"formula": "BeS", "space_group": "P4_2/mnm", "property": "relaxed structure and formation energy", "method": {"name": "r²SCAN", "program": "dft", "known_error": "On compounds other than oxides and halides in our tests, it missed measured formation enthalpies by 0.06 eV per atom and volumes by 1.6% on average. Its competing phases and elements may have used any of our builds. Put on one zero, their energies agreed within 0.13 meV per atom in nine of ten, but about one magnetic run in fifty ended in another state."}, "notes": ["A learned potential took the relaxation's first steps, and DFT finished it. No distortion of lower symmetry was looked for, except any that an order of spins or orbitals brings, so the crystal may be unstable against one.", "The hull is built from a list of measured and predicted phases of these elements, in the same method. Most of those were relaxed by a learned potential and then loosely by DFT, which in a few left the potential's cell as it was.", "The formation energy is relative to hcp Be and orthorhombic S₈.", "The list of phases keeps few compounds that are far from stable, so others may well be bound, and the lowest mixture would then be lower.", "The gap in r²SCAN is typically 20 to 30% too narrow, by our tests."], "structure": {"cell": {"a": 5.907, "c": 3.46}, "sites": [["Be", "4f", 0.1689, 0.1689, 0], ["S", "4g", 0.1913, 0.8087, 0]], "relaxed_in": "r²SCAN", "before_relaxation": {"source": "a calculated one from the Alexandria database", "space_group": "P4_2/mnm", "cell": {"a": 5.919, "c": 3.463}, "sites": [["Be", "4f", 0.169, 0.169, 0], ["S", "4g", 0.1909, 0.8091, 0]]}}, "values": {"formation_energy_eV_per_atom": -1.162, "energy_above_hull_meV_per_atom": 59, "cohesive_energy_eV_per_atom": 4.54, "band_gap_eV": 3.73, "gap_is_direct": false, "least_direct_gap_eV": 4.37, "density_g_per_cm3": 2.26, "volume_Å3_per_atom": 15.09, "magnetic_order": "none", "dimensions_of_bonding": 3, "is_polar": false, "nearest_neighbours_Å": {"Be–S": 2.09}, "neighbours": {"Be": "4 S (2 at 2.09 and 2 at 2.13 Å) [BeS₄ tetrahedron, angles 97 to 112°]", "S": "4 Be (2 at 2.09 and 2 at 2.13 Å)"}, "shortest_distances_of_other_pairs_Å": {"Be–Be": 2.82}, "lowest_mixture_of_other_formulas": [{"formula": "Be", "share_of_atoms": 0.5}, {"formula": "S", "share_of_atoms": 0.5}], "energy_above_that_mixture_meV_per_atom": -1162}, "measured": ["Measured on BeS (F-43m): band gap 5.5 eV.", "Measured on BeS (F-43m): cohesive energy 824 kJ/mol (heats of formation).", "Measured on BeS (F-43m): cohesive energy 200 kcal/mol (four-coordinate structure).", "Measured on BeS (ZnS type, F-43m): density 2.36 g/cm³.", "Measured on BeS (cubic, F-43m): density 2.36 g/cm³ (298 K).", "Measured on BeS (F-43m): formation enthalpy -55.8 kcal/mol (298 K).", "Measured on BeS (F-43m): formation enthalpy -1.22 eV/atom (298 K).", "Measured on BeS (F-43m): formation enthalpy -233 kJ/mol (298 K, thermochemical tables)."], "notes_on_the_results": {"notes": ["Through its 4 S, Be shares an edge with 1 Be, and corners with 10 Be (Be–S–Be 112 to 115°).", "The crystal lies 59 meV per atom above another structure of this formula, a measured one (COD 9008836) in space group F-43m. That structure has a formation energy of −1.222 eV per atom and 14.4 Å³ per atom, and is listed with 2 atoms in its primitive cell. On its own mesh of k-points, that structure's gap is 3.7 eV in r²SCAN.", "No moments survive from a start with parallel spins.", "The band gap is indirect, from a point near k = (0.09, 0.07, 0) to a point near k = (0, 0, 0.3). The least direct gap lies at a point near k = (0, 0, 0.21). Here k is in the reciprocal axes of the conventional cell."]}, "run_times": {"relaxation_and_ground_state": ["The learned potential PET-MAD, first guess at the structure, which DFT may not use (8 atoms): 18 s on 4 vCPUs (AMD EPYC).", "r²SCAN single point, 2 runs (8 atoms): 6 s (72 k-points, spin-polarised) and 6 s (300 k-points) on 4 vCPUs (AMD EPYC).", "r²SCAN relaxation (8 atoms, 72 k-points, 5 steps): 7 s on 4 vCPUs (AMD EPYC).", "r²SCAN single point with band energies, 4 runs (8 atoms, 72 k-points): from 5 s (bands at 15 k-points) to 7 s (bands at 73 k-points) on 4 vCPUs (AMD EPYC), summing to 23 s.", "Together these used 4.0 vCPU-minutes."]}}